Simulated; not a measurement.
{"material": "amorphous C₇₃Si₂₇ at 2.755 g/cm³", "family": "covalent amorphous films", "design": {"base": "C", "second": "Si", "second_percent": 27, "third": null, "third_percent": 0, "fourth": null, "fourth_percent": 0, "packing": 97}, "nominal_atomic_percent": {"C": 73.0, "Si": 27.0}, "method": "One cell of this glass, which learned potentials quenched from the melt and DFT then relaxed. One cell's values scatter about the glass's. Springs hindered gas molecules from forming while it was hot, and where there is Si they also hinder any O from bonding to C or H. The density is an input. So fast a quench leaves far more dangling bonds than a real film has, and the composition may really crystallise or unmix. VASP then calculated the cells in r²SCAN+rVV10 at one k-point, without spin. A cell counts as relaxed if no force is over 0.15 eV/Å. A learned potential proposes how the ions follow a strain or a field, and directions in which it slides are pinned. That can leave one cell's modulus a fifth too high. The moduli are Voigt's averages, an upper bound. Neighbours are counted within 0.4 Å of the sum of their covalent radii but not across four-membered rings, and their means are over the atoms other than hydrogen. The mean bond length averages each kind of bond's median, and leaves out bonds to hydrogen. The formation energy is from the elements' crystals and molecules, whose runs had their own cutoff and k-meshes, with no correction. The electrons' responses are plain r²SCAN's. The spectrum is of independent electrons on a finer mesh, with the empty bands raised by HSE06's shift. The index is at 633 nm, from ε∞ in a finite field, with that spectrum's dispersion. A defect's absorption can pull a cell's index below √ε∞.", "check_against_measurements": {"summary": "Against measurements on deposited films, at their measured densities, this method's mean error, and its root-mean-square error in a change, were: Young's modulus 15% high and 31% (9 cases, and 4 with no value); index 31% high and 76% (10 cases, and 7 with no value); dielectric constant κ 4% low and 23% (13 cases, and 1 with no value). Over amorphous materials of all sorts, they were 1% high and 2% for 50 bond lengths, and 1% high and 13% for 53 coordination numbers. The index did no better than predicting no change. No formation energy or thermal conductivity was compared.", "properties": {"Young's modulus": {"bar": "missed, with an error in a change of 31%, against a bar of 22% and 143% for predicting no change", "least_change_taken_as_resolved": "37%"}, "dielectric constant κ": {"bar": "missed, with an error in a change of 23%, against a bar of 15% and 40% for predicting no change", "least_change_taken_as_resolved": "27%"}, "mean bond length": {"bar": "missed, with an error in a change of 2.7% among films, against a bar of 2% and 22% for predicting no change", "least_change_taken_as_resolved": "4%"}, "mean coordination number": {"bar": "missed, with an error in a change of 13% (15% among films), against a bar of 10% and 69% for predicting no change", "least_change_taken_as_resolved": "17%"}}, "failed": {"refractive index": "an error in a change of 76%, against a bar of 3.5% and 18% for predicting no change"}}, "atoms_in_the_cell": {"C": 73, "Si": 27}, "density_g_per_cm3": 2.755, "youngs_modulus_gpa": 283.234, "mean_coordination": 3.66, "mean_bond_length_angstrom": 1.748, "formation_energy_ev_per_atom": 0.577, "pressure_gpa": -1.044, "bulk_modulus_gpa": 168.89, "shear_modulus_gpa": 116.032, "failures": [], "structure_from_the_learned_potential": {"cubic_cell_side_angstrom": 9.952, "positions_angstrom": {"C": [[5.494, 8.342, 6.1], [7.748, 4.744, 1.95], [5.261, 9.463, 2.418], [7.311, 2.938, 4.452], [6.542, 0.151, 3.056], [0.625, 9.944, 8.018], [9.462, 0.859, 3.029], [1.424, 0.476, 5.456], [4.024, 6.514, 8.191], [1.86, 5.103, 4.0], [9.888, 6.605, 3.571], [8.961, 2.521, 1.131], [8.765, 6.947, 2.53], [9.879, 3.489, 2.017], [3.352, 9.388, 8.966], [0.31, 4.672, 8.997], [1.517, 7.275, 0.207], [7.622, 9.058, 3.264], [7.934, 1.479, 6.136], [6.04, 0.796, 4.365], [9.617, 6.798, 5.067], [4.15, 8.842, 6.382], [4.235, 9.648, 7.816], [8.593, 3.457, 5.14], [0.016, 8.469, 7.692], [7.353, 7.796, 4.289], [8.618, 7.972, 5.225], [0.405, 3.053, 9.031], [6.96, 6.757, 0.209], [5.44, 6.263, 4.817], [6.325, 8.377, 7.347], [9.005, 2.519, 9.566], [4.396, 7.348, 1.11], [8.955, 2.507, 6.072], [4.76, 5.946, 0.99], [8.849, 5.281, 9.013], [6.03, 5.597, 0.628], [6.443, 0.788, 7.895], [6.141, 5.115, 4.188], [8.012, 8.337, 1.939], [6.178, 3.881, 4.772], [4.667, 0.889, 4.29], [6.704, 4.316, 0.847], [1.376, 0.827, 6.914], [0.675, 5.504, 3.171], [8.841, 5.788, 1.525], [1.015, 9.096, 4.977], [8.368, 3.42, 2.215], [7.107, 5.45, 3.19], [4.087, 9.906, 3.262], [1.527, 1.523, 4.482], [0.975, 2.735, 2.582], [1.691, 2.312, 9.385], [7.828, 0.603, 7.319], [8.894, 9.746, 3.716], [3.891, 1.851, 5.196], [6.992, 1.636, 5.133], [7.258, 1.319, 2.275], [3.644, 4.586, 5.668], [0.67, 1.596, 3.356], [8.723, 1.165, 1.791], [6.013, 7.516, 4.983], [2.542, 4.066, 4.777], [6.775, 7.853, 1.231], [0.225, 4.995, 1.813], [7.385, 2.639, 2.988], [8.507, 6.3, 0.104], [5.47, 8.25, 1.569], [2.658, 2.533, 4.511], [7.63, 6.658, 3.376], [4.065, 6.014, 5.286], [5.714, 9.63, 7.926], [9.519, 9.041, 4.67]], "Si": [[2.783, 2.926, 2.556], [4.959, 3.237, 5.939], [2.375, 8.829, 3.453], [0.62, 2.576, 7.07], [3.33, 7.221, 6.584], [3.268, 7.679, 9.602], [3.446, 3.026, 9.161], [7.693, 5.347, 7.544], [1.408, 5.422, 0.444], [1.876, 0.419, 9.451], [3.484, 4.549, 0.982], [1.019, 7.626, 6.21], [1.026, 4.841, 7.248], [5.931, 2.661, 1.705], [3.275, 4.829, 7.648], [9.839, 7.66, 9.399], [1.334, 8.876, 1.299], [8.99, 0.804, 8.752], [2.909, 6.577, 3.929], [3.273, 0.606, 6.459], [9.164, 5.121, 5.788], [5.625, 2.481, 8.13], [7.474, 3.617, 9.188], [5.993, 6.782, 8.361], [8.186, 8.702, 6.948], [4.073, 1.137, 1.585], [9.029, 9.478, 0.814]]}}, "structure_relaxed_by_dft": {"cubic_cell_side_angstrom": 9.952, "positions_angstrom": {"C": [[5.516, 8.362, 6.092], [7.748, 4.748, 1.942], [5.206, 9.481, 2.443], [7.319, 2.962, 4.472], [6.509, 0.172, 3.057], [0.638, 0.028, 8.021], [9.448, 0.857, 2.995], [1.293, 0.556, 5.44], [4.063, 6.48, 8.192], [1.856, 5.125, 3.978], [9.879, 6.625, 3.579], [8.938, 2.52, 1.123], [8.742, 6.957, 2.543], [9.883, 3.513, 2.036], [3.334, 9.286, 8.929], [0.442, 4.66, 8.999], [1.509, 7.232, 0.182], [7.594, 9.066, 3.255], [7.946, 1.482, 6.133], [6.023, 0.809, 4.377], [9.607, 6.811, 5.086], [4.174, 8.864, 6.415], [4.269, 9.597, 7.845], [8.618, 3.461, 5.148], [0.046, 8.539, 7.664], [7.339, 7.809, 4.29], [8.61, 7.98, 5.219], [0.396, 3.046, 9.036], [6.927, 6.76, 0.217], [5.427, 6.279, 4.82], [6.348, 8.384, 7.337], [8.958, 2.531, 9.577], [4.33, 7.307, 1.233], [8.991, 2.488, 6.051], [4.766, 5.903, 1.097], [9.154, 5.67, 8.914], [6.012, 5.593, 0.642], [6.423, 0.779, 7.856], [6.128, 5.119, 4.201], [7.976, 8.333, 1.941], [6.195, 3.906, 4.817], [4.647, 0.891, 4.332], [6.724, 4.318, 0.813], [1.402, 0.859, 6.895], [0.662, 5.529, 3.173], [8.833, 5.801, 1.532], [1.021, 9.136, 4.927], [8.38, 3.424, 2.213], [7.086, 5.457, 3.182], [4.055, 9.89, 3.341], [1.503, 1.54, 4.459], [0.992, 2.692, 2.499], [1.687, 2.291, 9.499], [7.814, 0.616, 7.313], [8.868, 9.756, 3.703], [3.859, 1.853, 5.214], [7.001, 1.65, 5.135], [7.234, 1.333, 2.27], [3.637, 4.608, 5.599], [0.678, 1.552, 3.289], [8.695, 1.154, 1.767], [6.008, 7.522, 4.984], [2.542, 4.088, 4.743], [6.718, 7.864, 1.246], [0.219, 5.012, 1.811], [7.369, 2.665, 2.997], [8.478, 6.37, 0.162], [5.424, 8.238, 1.631], [2.635, 2.556, 4.502], [7.61, 6.663, 3.386], [4.037, 6.042, 5.264], [5.734, 9.599, 7.965], [9.505, 9.047, 4.641]], "Si": [[2.829, 2.798, 2.501], [4.927, 3.261, 5.942], [2.337, 8.845, 3.431], [0.613, 2.562, 7.108], [3.318, 7.233, 6.612], [3.284, 7.594, 9.616], [3.431, 2.992, 9.238], [7.774, 5.292, 7.662], [1.453, 5.392, 0.48], [1.897, 0.357, 9.467], [3.526, 4.505, 1.065], [1.031, 7.701, 6.197], [1.103, 4.794, 7.233], [5.953, 2.724, 1.735], [3.33, 4.797, 7.666], [9.894, 7.384, 9.142], [1.271, 8.814, 1.264], [8.976, 0.785, 8.764], [2.946, 6.589, 3.821], [3.319, 0.683, 6.605], [9.167, 5.133, 5.832], [5.535, 2.428, 8.119], [7.358, 3.55, 9.115], [6.03, 6.756, 8.325], [8.196, 8.724, 6.922], [4.174, 1.11, 1.488], [9.005, 9.458, 0.826]]}}, "run_times": ["melt and quenches on learned NEPs in LAMMPS, and an anneal on PET-MAD-S 1.6, 6 runs (100 atoms): 2,692 to 4,969 s each on 4 vCPUs (AMD EPYC, Intel Xeon).", "r²SCAN+rVV10 relaxation in VASP, 6 runs (100 atoms): 369 to 611 s each on 16 vCPUs (AMD EPYC, Intel Xeon).", "r²SCAN response to a field in VASP, with no result, 3 runs: 48 to 60 s each on 16 vCPUs (AMD EPYC).", "r²SCAN+rVV10 elastic constants in VASP, 6 runs (100 atoms): 459 to 1,256 s each on 16 vCPUs (AMD EPYC, Intel Xeon).", "HSE06 levels in VASP, 4 runs (100 atoms): 67 to 98 s each on 16 vCPUs (AMD EPYC, Intel Xeon).", "r²SCAN optical spectrum in VASP, 4 runs (100 atoms): 352 to 501 s each on 16 vCPUs (AMD EPYC).", "r²SCAN response to a field in VASP (100 atoms): 1,459 s on 16 vCPUs (AMD EPYC).", "r²SCAN+rVV10 force constants in VASP (100 atoms): 654 s on 16 vCPUs (AMD EPYC)."]}